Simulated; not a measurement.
{"material": "amorphous SiO₂/largely crystalline HfO₂ with an oxide layer of 50% Ca and 50% La", "family": "dipole layers between amorphous silica and largely crystalline hafnia", "design": {"dopant": "Ca", "codopant": "La", "share": 50}, "added_cations_1e14_per_cm2": {"Ca": 3.63, "La": 3.63}, "method": "Learned potentials made this structure. NEP89 quenched the two films, and PET-MAD relaxed them, and then, with every mass set to 25 u, melted the middle of the stack at 5000 K, held it at 3200 K for 4.5 ps, cooled it to 1400 K in 9 ps and then to 100 K, and relaxed it. r²SCAN at 500 eV (PAW, Γ point, dipole correction) then relaxed it for up to 12 steps, towards 0.12 eV/Å. Atoms tagged 0 stayed where the potentials put them, and those tagged 2 moved as one body. The undoped stacks' and crystalline oxides' values were calculated beforehand in the DFT code, with the same PAW files. A threshold shift is the vacuum step of a blank, which is the same stack with a layer of HfO₂, less this stack's.", "check_against_measurements": "This method missed its check: for six elements, differences between mean shifts were 0.32 V off, where 0.25 was allowed and predicting no change gives 0.44. That supports a large change's direction, and not its size. The other quantities are unchecked. No measured shift was compared for Ca.", "limits": "There is no silicon channel, gate metal or fixed charge, and the layer was put at the interface by hand. The potentials have no explicit long-range electrostatics. PET-MAD's energies favour large dipoles more than r²SCAN's do, so it probably exaggerates differences between layers. The slab's free faces can set its gap. The melt's height is fixed by an assumed volume for each oxide, which the added thickness mostly repeats.", "note": "This is one small glass. Its step scatters from glass to glass by 0.6 to 1.2 V, depending on the layer, so only the mean of many is a prediction. A state's shares are as the DFT code divides it among the atoms, and another division would give other shares.", "zero_of_the_shifts": "The blank only adds HfO₂ to HfO₂, which should shift nothing, yet its vacuum step lies 0.26 ± 0.05 V from that of the stack with no layer, for an unknown cause. So the zero of these shifts is unsure by about that much, and those from the blank were mostly more negative than the measured ones.", "threshold_shift_of_all_cells_V": {"mean": -0.722, "standard_error": 0.076, "cells": 127, "mean_from_the_stack_with_no_layer": -0.454}, "r2SCAN": {"vacuum_step_hafnia_less_silica_eV": -0.93, "slab_gap_eV": 3.978, "highest_filled_state_shares": {"O": 0.94, "Si": 0.01, "Hf": 0.04, "Ca": 0.01, "La": 0.01}, "lowest_empty_state_shares": {"O": 0.48, "Si": 0.02, "Hf": 0.44, "Ca": 0.02, "La": 0.03}, "threshold_shift_V": -0.36, "largest_force_left_eV_per_angstrom": 0.105, "dopants": {"Ca": {"effective_coordination_number": 4.96, "oxygen_bond_angstrom": 2.375, "share_of_its_oxygens_on_Si": 0.52, "share_of_its_oxygens_on_Hf": 0.52}, "La": {"effective_coordination_number": 5.03, "oxygen_bond_angstrom": 2.41, "share_of_its_oxygens_on_Si": 0.38, "share_of_its_oxygens_on_Hf": 0.71}}, "Si_O_Si_bridges": 42, "oxygens_on_one_Si": 12, "O_O_bonds": 0}, "structure_from_the_learned_potentials": {"cell_angstrom": [10.5, 10.5, 29.0], "elements": "O O O Si O Si Si Si Si O O O Si O O Si O O Si O Si O O Si O Si O Si O Si O O O O O Si O O Si O Si O O O O O O Si O O O O O O O Si O Si Si Si Si O Si O O O O O Si O O O O Hf O Hf Hf O O O O O O O O O Hf Hf O O O Hf O Hf O O O O Hf O Hf O O O Hf O Hf Hf O O O O Hf Hf Hf O Hf Hf O Hf O O O Hf Hf Hf O O O Hf O Hf O O O O O O O O Hf O O O O O Ca O Ca O O O Ca La O La O O La La Ca O", "tags": "101001111001011111000011000010001111110101010010000100011110101101010100221221221222211121211122222122112111212212211112111122121221112121111222111111111111111111", "positions_angstrom": [[2.953, 5.907, 9.774], [8.64, 5.703, 7.507], [2.288, 9.854, 9.231], [5.654, 4.928, 6.697], [6.681, 10.021, 8.806], [6.186, 1.045, 9.077], [0.497, 7.967, 11.918], [6.819, 9.068, 14.93], [1.761, 4.949, 9.194], [6.353, 4.644, 8.143], [8.553, 8.902, 7.388], [0.92, 4.183, 10.328], [1.719, 0.686, 8.488], [1.19, 7.612, 13.325], [5.733, 3.463, 11.144], [9.026, 10.106, 11.529], [4.873, 1.142, 10.052], [8.551, 0.924, 12.3], [2.967, 1.622, 5.918], [2.766, 3.223, 5.607], [8.082, 9.222, 8.886], [2.188, 3.916, 7.976], [7.897, 7.74, 9.619], [1.599, 2.8, 10.898], [8.873, 7.211, 5.359], [7.969, 4.474, 8.353], [9.904, 9.843, 5.347], [2.728, 4.519, 6.561], [6.974, 6.514, 11.804], [0.227, 0.651, 5.888], [0.451, 7.987, 6.729], [4.494, 1.259, 5.425], [4.811, 5.903, 13.116], [9.05, 10.107, 9.873], [9.66, 7.012, 11.618], [2.774, 7.719, 9.557], [3.219, 3.202, 10.786], [4.127, 8.089, 10.334], [8.563, 2.838, 5.966], [7.858, 10.158, 14.333], [8.208, 5.837, 5.936], [7.315, 1.919, 9.884], [2.876, 1.287, 7.513], [1.055, 2.583, 12.366], [8.455, 3.114, 7.579], [5.592, 3.574, 5.831], [6.232, 7.974, 13.876], [9.53, 8.482, 6.175], [0.432, 0.506, 7.504], [6.58, 5.996, 5.888], [1.726, 0.815, 5.226], [1.363, 1.641, 9.789], [4.114, 5.325, 6.822], [0.811, 6.047, 8.515], [7.326, 1.817, 5.55], [8.139, 7.492, 11.215], [8.182, 3.41, 12.215], [7.888, 1.204, 13.834], [4.527, 2.316, 11.172], [1.43, 6.865, 7.263], [7.384, 3.234, 10.876], [1.761, 5.754, 6.112], [6.379, 6.43, 13.401], [8.072, 4.42, 9.94], [8.563, 4.352, 5.28], [7.627, 8.373, 16.101], [5.712, 1.647, 7.664], [6.439, 1.873, 14.092], [5.797, 2.002, 6.093], [4.106, 1.402, 12.406], [2.737, 7.598, 7.893], [9.898, 2.016, 5.584], [8.293, 2.975, 21.96], [9.767, 9.974, 23.345], [1.991, 9.203, 17.145], [9.768, 2.974, 23.345], [1.929, 8.224, 22.242], [7.134, 8.283, 20.181], [0.562, 4.722, 23.713], [3.042, 6.474, 21.957], [3.254, 7.219, 15.662], [5.763, 6.476, 21.763], [8.621, 1.225, 23.773], [3.37, 4.724, 23.771], [8.291, 6.477, 21.961], [7.653, 1.984, 17.147], [7.167, 2.97, 19.026], [3.503, 5.522, 14.673], [0.562, 8.225, 23.716], [9.951, 5.911, 18.221], [5.762, 9.974, 21.764], [9.185, 10.068, 19.869], [1.989, 6.227, 17.955], [0.725, 6.56, 19.618], [0.516, 2.973, 21.757], [5.81, 1.224, 23.72], [3.044, 2.974, 21.957], [8.622, 8.226, 23.774], [4.516, 2.973, 23.347], [2.26, 1.585, 19.759], [7.18, 1.225, 22.249], [3.369, 1.225, 23.77], [5.394, 1.902, 18.895], [3.3, 1.531, 16.943], [7.181, 4.725, 22.247], [1.623, 4.972, 14.816], [6.428, 6.51, 19.531], [1.741, 0.619, 17.736], [0.513, 9.973, 21.758], [7.119, 4.704, 20.174], [0.514, 6.475, 21.758], [8.623, 4.727, 23.773], [8.99, 7.76, 17.486], [7.178, 8.226, 22.25], [1.932, 4.722, 22.242], [0.003, 0.857, 19.127], [3.273, 7.888, 18.315], [9.592, 2.388, 16.771], [1.498, 4.675, 20.142], [4.513, 9.974, 23.348], [2.153, 8.021, 19.986], [9.236, 3.161, 18.799], [8.984, 2.11, 14.654], [1.755, 8.447, 15.153], [1.93, 1.224, 22.241], [9.767, 6.475, 23.345], [4.351, 4.082, 15.614], [5.811, 4.723, 23.718], [1.073, 3.342, 17.662], [4.514, 6.473, 23.348], [5.766, 2.973, 21.763], [0.609, 5.394, 16.639], [4.605, 6.503, 18.776], [0.401, 0.955, 16.382], [3.369, 8.224, 23.769], [6.109, 4.125, 17.776], [0.562, 1.225, 23.713], [7.651, 1.029, 20.062], [0.057, 7.322, 16.061], [9.956, 8.184, 19.437], [0.564, 2.918, 19.59], [3.041, 9.974, 21.958], [8.29, 9.975, 21.961], [5.81, 8.224, 23.722], [5.564, 9.917, 15.557], [2.631, 9.913, 14.258], [4.949, 5.903, 10.73], [4.404, 9.483, 18.613], [4.316, 0.504, 20.191], [7.487, 6.661, 17.95], [7.254, 5.464, 14.268], [1.532, 7.861, 10.676], [3.213, 9.999, 11.287], [4.131, 1.101, 14.742], [8.567, 9.722, 18.045], [6.403, 10.406, 17.748], [7.937, 8.944, 11.886], [9.627, 4.208, 15.888], [9.987, 3.94, 13.443], [3.958, 3.612, 18.018], [6.777, 3.762, 15.606], [10.493, 9.538, 11.98]]}, "structure_after_r2SCAN": {"cell_angstrom": [10.5, 10.5, 29.0], "elements": "O O O Si O Si Si Si Si O O O Si O O Si O O Si O Si O O Si O Si O Si O Si O O O O O Si O O Si O Si O O O O O O Si O O O O O O O Si O Si Si Si Si O Si O O O O O Si O O O O Hf O Hf Hf O O O O O O O O O Hf Hf O O O Hf O Hf O O O O Hf O Hf O O O Hf O Hf Hf O O O O Hf Hf Hf O Hf Hf O Hf O O O Hf Hf Hf O O O Hf O Hf O O O O O O O O Hf O O O O O Ca O Ca O O O Ca La O La O O La La Ca O", "tags": "101001111001011111000011000010001111110101010010000100011110101101010100221221221222211121211122222122112111212212211112111122121221112121111222111111111111111111", "positions_angstrom": [[3.061, 5.802, 9.7], [8.64, 5.703, 7.507], [2.302, 9.946, 9.308], [5.654, 4.928, 6.697], [6.681, 10.021, 8.806], [6.191, 1.032, 9.063], [0.63, 7.793, 11.826], [7.262, 8.708, 14.838], [1.765, 4.933, 9.186], [6.353, 4.644, 8.143], [8.553, 8.902, 7.388], [0.993, 4.221, 10.392], [1.719, 0.686, 8.488], [1.268, 7.318, 13.216], [5.787, 3.376, 11.123], [9.189, 9.947, 11.473], [4.897, 1.089, 10.043], [8.705, 0.758, 12.227], [2.967, 1.622, 5.918], [2.766, 3.223, 5.607], [8.082, 9.222, 8.886], [2.188, 3.916, 7.976], [7.89, 7.705, 9.548], [1.615, 2.759, 10.852], [8.873, 7.211, 5.359], [7.969, 4.474, 8.353], [9.904, 9.843, 5.347], [2.728, 4.519, 6.561], [7.202, 6.297, 11.675], [0.227, 0.651, 5.888], [0.451, 7.987, 6.729], [4.494, 1.259, 5.425], [5.164, 5.586, 13.004], [9.132, 10.027, 9.832], [9.813, 6.874, 11.399], [2.928, 7.528, 9.536], [3.247, 3.103, 10.771], [4.282, 7.966, 10.255], [8.563, 2.838, 5.966], [8.228, 9.881, 14.263], [8.208, 5.837, 5.936], [7.363, 1.857, 9.838], [2.876, 1.287, 7.513], [1.076, 2.472, 12.302], [8.455, 3.114, 7.579], [5.592, 3.574, 5.831], [6.635, 7.635, 13.798], [9.53, 8.482, 6.175], [0.432, 0.506, 7.504], [6.58, 5.996, 5.888], [1.726, 0.815, 5.226], [1.258, 1.747, 9.659], [4.114, 5.325, 6.822], [0.811, 6.047, 8.515], [7.326, 1.817, 5.55], [8.28, 7.36, 11.089], [8.283, 3.229, 12.157], [8.184, 0.941, 13.795], [4.564, 2.244, 11.165], [1.43, 6.865, 7.263], [7.441, 3.141, 10.85], [1.761, 5.754, 6.112], [6.723, 6.107, 13.283], [8.082, 4.374, 9.932], [8.563, 4.352, 5.28], [8.136, 8.01, 15.957], [5.712, 1.647, 7.664], [6.74, 1.576, 14.125], [5.797, 2.002, 6.093], [4.21, 1.351, 12.43], [2.737, 7.598, 7.893], [9.898, 2.016, 5.584], [8.886, 2.454, 21.762], [10.36, 9.453, 23.146], [2.485, 8.786, 16.917], [10.362, 2.453, 23.146], [2.522, 7.703, 22.043], [7.732, 7.718, 19.952], [1.156, 4.201, 23.514], [3.636, 5.953, 21.759], [3.647, 6.82, 15.412], [6.357, 5.955, 21.565], [9.215, 0.704, 23.575], [3.963, 4.203, 23.573], [8.884, 5.956, 21.763], [8.082, 1.62, 17.007], [7.667, 2.478, 18.918], [3.871, 5.092, 14.519], [1.155, 7.704, 23.517], [10.466, 5.45, 18.109], [6.356, 9.453, 21.566], [9.765, 9.564, 19.71], [2.517, 5.78, 17.762], [1.291, 6.081, 19.44], [1.109, 2.452, 21.558], [6.404, 0.702, 23.522], [3.638, 2.453, 21.758], [9.215, 7.705, 23.575], [5.11, 2.452, 23.149], [2.856, 1.216, 19.467], [7.773, 0.704, 22.05], [3.962, 0.704, 23.572], [5.903, 1.42, 18.72], [3.701, 1.153, 16.755], [7.774, 4.204, 22.049], [1.98, 4.604, 14.626], [6.978, 5.955, 19.278], [2.204, 0.163, 17.569], [1.106, 9.452, 21.56], [7.773, 4.225, 20.008], [1.107, 5.954, 21.56], [9.216, 4.206, 23.574], [9.499, 7.312, 17.339], [7.771, 7.704, 22.052], [2.525, 4.201, 22.043], [0.604, 0.364, 19.056], [3.794, 7.462, 18.113], [10.016, 2.022, 16.574], [2.112, 4.174, 19.936], [5.106, 9.452, 23.15], [2.715, 7.549, 19.805], [9.75, 2.624, 18.646], [9.32, 1.838, 14.544], [2.142, 8.048, 14.964], [2.524, 0.703, 22.043], [10.36, 5.954, 23.146], [4.752, 3.8, 15.608], [6.404, 4.202, 23.519], [1.521, 2.993, 17.456], [5.107, 5.952, 23.149], [6.359, 2.452, 21.565], [1.091, 4.935, 16.508], [5.126, 6.113, 18.599], [0.818, 0.556, 16.276], [3.962, 7.703, 23.571], [6.54, 3.761, 17.818], [1.155, 0.704, 23.514], [8.179, 0.526, 19.891], [0.524, 6.908, 15.953], [10.548, 7.725, 19.254], [1.097, 2.454, 19.403], [3.634, 9.453, 21.759], [8.884, 9.454, 21.762], [6.403, 7.703, 23.524], [5.992, 9.493, 15.499], [3.017, 9.454, 13.929], [5.153, 5.795, 10.609], [4.884, 9.074, 18.428], [4.862, 0.047, 20.023], [8.005, 6.14, 17.676], [7.657, 5.144, 14.105], [1.716, 7.766, 10.63], [3.245, 9.842, 11.344], [4.533, 0.654, 14.645], [9.143, 9.287, 17.887], [6.953, 9.956, 17.621], [8.108, 8.776, 11.834], [9.986, 3.901, 15.794], [10.088, 3.88, 13.357], [4.361, 3.167, 17.969], [7.151, 3.528, 15.623], [10.652, 9.368, 11.91]]}, "run_times": ["melt and quench of 2 cells with the learned potential PET-MAD, 64 runs (162 atoms): 2,109 to 5,651 s each on 4 vCPUs (AMD EPYC, Intel Xeon).", "r²SCAN relaxation, 128 runs (162 atoms): 99 to 1,797 s each on 16 vCPUs (AMD EPYC, Intel Xeon).", "HSE06 single point, 4 runs (162 atoms): 420 to 709 s each on 16 vCPUs (AMD EPYC)."]}